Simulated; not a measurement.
{"formula": "Ge2ON2", "space_group": "Cmc2_1", "property": "surface energy and band edges", "of": {"face": "(1 0 0)", "termination": "half a plane of O, with Ge at 1.63 Å beneath it as cut"}, "method": {"name": "r²SCAN on a slab, with HSE06 for the band edges that are marked so", "program": "our DFT code", "known_error": "In our tests on ten faces, ionisation energies were on average 0.4 eV off in HSE06 and 0.8 in r²SCAN, and up to 1.1 and 1.7 too low (MgO), and seven faces' affinities 0.3 and 0.4 eV off on average, and up to 0.9 and 1.2; the surface energy is untested."}, "notes": ["The cut parts groups that share a corner in the crystal, and leaves the bridging O on only one of them. Such a face may bond again in a way that wasn't found, and lie much lower.", "The band edges are the crystal's own, and leave out the face's states in the gap.", "The cut leaves half of one plane on each side, and a face that ends in a whole plane can have very different values.", "The cut breaks 6.8 Ge–O (1.76 Å) bonds per nm², for the two new faces together.", "The slab is bare and stoichiometric. A learned potential (PET-OMat) chose its cut and starting positions, from which r²SCAN relaxed it, with its middle held. A reconstruction may have been missed.", "The remaining notes are on the crystal's structure and ground state.", "The gap in r²SCAN is typically 20 to 30% too narrow, by our tests."], "caution": "Some of these results are doubtful; see the notes after them.", "values": {"surface_energy_J_per_m2": 1.99, "ionisation_energy_eV": 9.93, "electron_affinity_eV": 6.54, "ionisation_energy_hse06_eV": 10.7, "electron_affinity_hse06_eV": 6.26, "gap_at_face_eV": 1.39, "filled_surface_states_above_valence_top_eV": 1.72, "empty_surface_states_below_conduction_bottom_eV": 0.28, "tensile_surface_stress_averaged_over_directions_N_per_m": -1.4, "outer_atoms_move_out_from_slab_middle_A": {"O": 0.11}}, "structure": {"cell": {"a": 9.33, "b": 5.775, "c": 5.124}, "sites": [["Ge", "8b", 0.1751, 0.1542, 0], ["O", "4a", 0, 0.2404, 0.0817], ["N", "8b", 0.2083, 0.1283, 0.6508]], "relaxed_in": "r²SCAN", "starting_structure": "a measured one from the Crystallography Open Database", "slab": {"atoms": 50, "thickness_A": 23.3, "surface_cell": {"a": 5.12, "b": 5.77, "gamma": 90.0}}}, "ground_state": {"method": "r²SCAN", "program": "our DFT code", "energy_above_hull_meV_per_atom": 4, "magnetic_order": "none"}, "notes_on_the_results": {"notes": ["The face's states suggest that broken Ge–O bonds are left dangling, and a face that rebonds can have a far lower energy and other band edges.", "The remaining notes are on the crystal's structure and ground state.", "Only estimates put some other structures of this formula higher, so one may still be lower. They rest partly on a stored DFT result in VASP's r²SCAN, shifted by a fit to the scale of our DFT code's r²SCAN, and partly on structures that a learned potential relaxed, and DFT didn't."]}, "run_times": {"this_property": ["The learned potential PET-OMat, first guess at the structure, which DFT may not use (10 atoms): 13 s on 4 vCPUs (AMD EPYC).", "The learned potential PET-OMat, screening and relaxations of candidate slabs, 4 runs (at most 128 atoms): from 99 s (1 face) to 11 min (12 faces) on 16 vCPUs, summing to 18 min.", "Our DFT code, r²SCAN relaxation in a fixed cell, 4 runs (12 k-points, cell with vacuum): from 17 s (30 atoms, 5 steps) to 52 s (50 atoms, 6 steps) on 16 vCPUs (AMD EPYC), summing to 1.9 min.", "Our DFT code, r²SCAN single point, 9 runs: from 10 s (10 atoms, 80 k-points) to 48 s (30 atoms, 16 k-points, cell with vacuum) on 4 vCPUs (AMD EPYC), summing to 3.6 min.", "Our DFT code, r²SCAN single point, 11 runs: from 23 s (50 atoms, 16 k-points, cell with vacuum) to 7.3 min (100 atoms, 40 k-points, cell with vacuum) on 16 vCPUs (AMD EPYC), summing to 22 min.", "Our DFT code, r²SCAN single point with band energies, 2 runs (50 atoms, 16 k-points, bands at 28 k-points, cell with vacuum): 57 to 85 s each on 16 vCPUs (AMD EPYC).", "Our DFT code, r²SCAN single point with band energies, 2 runs (10 atoms, bands at 1 k-point): 8 s (48 k-points) and 8 s (60 k-points) on 4 vCPUs (AMD EPYC).", "Our DFT code, HSE06 single point with band energies (10 atoms, 48 k-points, bands at 2 k-points): 13 s on 16 vCPUs (AMD EPYC).", "Our DFT code, HSE06 single point, 2 runs (30 atoms, 9 k-points, cell with vacuum): 3.1 to 6.1 min each on 16 vCPUs (AMD EPYC).", "Together these used 15 vCPU-hours.", "These runs were for 5 cuts of its faces together."]}}